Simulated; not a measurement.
{"formula": "MgGe2VO6", "space_group": "P2_1/c", "property": "Bader charges", "method": {"name": "r²SCAN+U (U = 1 eV on V), with Bader's analysis of the density", "program": "our DFT code", "known_error": "In our tests on over 100 crystals, our DFT code's and VASP's mean charges of an element differed by 0.01 e in the median, and by about 0.3 e at most, in perchlorates, where our DFT code's match a calculation with all the electrons."}, "notes": ["Sites are numbered by element in the order of the structure's list, and are given only where an element's atoms differ by 0.05 e or more.", "A Bader charge is not an oxidation state: in a salt it's usually smaller, and in an alloy it also counts how the atoms share the space.", "Our own script averages the atoms' charges, and gives any maximum of the density on a bond between two like atoms of a non-metal or metalloid to those atoms.", "The remaining notes are on the crystal's structure and ground state.", "In our tests on oxides, the gap in r²SCAN with a U missed measured ones by 0.5 eV on average, and was about as often too wide as too narrow.", "r²SCAN+U can choose the wrong magnetic order, or give one to a crystal that really has none."], "structure": {"cell": {"a": 9.835, "b": 9.068, "c": 5.356, "beta": 104.25}, "sites": [["Mg", "4e", 0.2418, 0.0125, 0.4472], ["Ge", "4e", 0.059, 0.1602, 0.8342], ["Ge", "4e", 0.4567, 0.1558, 0.2561], ["V", "4e", 0.246, 0.6617, 0.4561], ["O", "4e", 0.1123, 0.1788, 0.1811], ["O", "4e", 0.1243, 0.6571, 0.7419], ["O", "4e", 0.1407, 0.0149, 0.729], ["O", "4e", 0.3611, 0.6548, 0.17], ["O", "4e", 0.3704, 0.5094, 0.6996], ["O", "4e", 0.3876, 0.2063, 0.5247]], "relaxed_in": "r²SCAN+U (U = 1 eV on V)", "starting_structure": "a calculated one from the Materials Project"}, "values": {"mean_charges_e": {"Mg": 1.77, "Ge": 2.46, "V": 1.56, "O": -1.37}, "charges_of_unlike_sites_e": {"O1": -1.34, "O2": -1.4, "O3": -1.38, "O4": -1.39, "O5": -1.39, "O6": -1.35}, "mean_basin_volumes_Å3": {"Mg": 4.8, "Ge": 7.9, "V": 9.9, "O": 14.2}}, "ground_state": {"method": "r²SCAN+U", "program": "our DFT code", "energy_above_hull_meV_per_atom": 53, "magnetic_order": "antiferromagnetic"}, "notes_on_the_results": {"notes": ["The remaining notes are on the crystal's structure and ground state.", "Another structure of this formula, one from the Materials Project in space group C2/c, lies 12 meV per atom below the crystal."]}, "run_times": {"this_property": ["Our DFT code, r²SCAN+U single point with Bader charges (40 atoms, 84 k-points, spin-polarised): 2.9 min on 16 vCPUs (Intel Xeon)."]}}